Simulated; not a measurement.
{"formula": "Rb3AlSe3", "space_group": "C2/m", "property": "spin–orbit splittings at the band edges", "method": {"name": "r²SCAN with spin–orbit coupling", "program": "dft", "known_error": "In our tests on 11 semiconductors with no atom heavier than tellurium, r²SCAN's split-off energies were typically 5% under the measured ones (in Carrier and Wei, arXiv:cond-mat/0403409), while its gaps are usually too narrow, and its spin splittings have had only one test against measurement (Sakano et al., arXiv:1205.3005)."}, "notes": ["The bands, and so the gap, were made self-consistent with spin–orbit coupling, with no atom moved.", "The crystal has an inversion, which with time reversal keeps every level twofold, so no band's spins are split.", "Coordinates of k are in the reciprocal axes of the conventional cell.", "The remaining notes are on the crystal's structure and ground state.", "The gap in r²SCAN+rVV10 is typically 20 to 30% too narrow, by our tests."], "structure": {"cell": {"a": 9.072, "b": 13.533, "c": 8.076, "beta": 103.08}, "sites": [["Rb", "4g", 0, 0.1768, 0], ["Rb", "4h", 0, 0.2552, 0.5], ["Rb", "4i", 0.3897, 0, 0.1465], ["Al", "4i", 0.1629, 0, 0.6492], ["Se", "4i", 0.1049, 0, 0.3373], ["Se", "8j", 0.2113, 0.3567, 0.2256]], "relaxed_in": "r²SCAN+rVV10", "starting_structure": "a calculated one, made by putting other elements into a structure from the Materials Project or the Crystallography Open Database and relaxing it with the learned potential PET-OMat"}, "values": {"r²SCAN_gap_without_the_coupling_eV": 2.85, "r²SCAN_gap_with_the_coupling_eV": 2.82, "valence_top_at": "zone-boundary point k = (0, 1, 0)", "conduction_bottom_at": "Γ", "valence_spin_splitting_meV": 0, "valence_spin_splitting_coefficient_α_eV_Å": 0, "conduction_spin_splitting_meV": 0, "conduction_spin_splitting_coefficient_α_eV_Å": 0}, "ground_state": {"method": "r²SCAN+rVV10", "program": "dft", "energy_above_hull_meV_per_atom": 0, "magnetic_order": "none"}, "notes_on_the_results": {"notes": ["Without the coupling, neither edge is a threefold level that lies clear of the other bands, so no split-off energy is given."]}, "run_times": {"this_property": ["r²SCAN single point (14 atoms, 3×3×3 k-mesh): 8 s on 4 vCPUs (AMD EPYC).", "r²SCAN single point (14 atoms, 96 k-points): 12 s on 16 vCPUs (Intel Xeon).", "r²SCAN single point with band energies (14 atoms, 3×3×3 k-mesh, bands at 75 k-points): 14 s on 16 vCPUs (Intel Xeon).", "r²SCAN single point with band energies (14 atoms, 3×3×3 k-mesh, bands at 20 k-points): 10 s on 4 vCPUs (AMD EPYC).", "r²SCAN+SOC single point with band energies (14 atoms, 3×3×3 k-mesh, with a search for the band edges over many further k-points): 19 s on 16 vCPUs (Intel Xeon).", "Together these used 13 vCPU-minutes."]}}